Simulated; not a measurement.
{"formula": "CaAu2Sn2", "space_group": "P4/nmm", "property": "orbital make-up of the electronic states", "method": {"name": "r²SCAN, with Löwdin's projections of the states", "program": "our DFT code", "known_error": "In our tests on 61 crystals, our DFT code and VASP agreed within 0.05 eV on a centre and 1 point on a share nine times in ten, but another choice of orbitals often changes a share by 10 to 60% of itself, and typically moves a centre by 0.1 eV, or by 0.3 for an early metal's d and 0.7 for a metal's p."}, "notes": ["Our DFT code projects the states on free atoms' orbitals, made orthogonal by Löwdin's method, and our own script averages over energy, so counts and shares are approximate.", "A shell's centre is the mean energy of the middle 80% of its filled states, over all its element's atoms, and its marks are the means around their 10% and 90% points. Its count includes its share of the bonds, so a formally empty shell has one too.", "Energies are from the Fermi level, and states are counted down to −12 eV, or −17 for Sn 5s and Sn 5p. A shell may have gaps between its marks, so its centre is a mean and needn't be a level. Weight in a distant band can pull a mark far out, and the centre too.", "Densities of states are of both spins, and are converged to about 5%, except beside narrow peaks and in dips. Those at the Fermi level are averaged over about 0.1 eV, so beside a steep edge they take in its tail.", "The rest of the states lies in shells that aren't named, such as most elements' outer s, or in no orbital, as between the atoms. Most metals' empty p shells aren't projected on, so their neighbours' counts and shares take in part of that weight.", "The empty d shell of Ca is projected on for the shares, and not for the counts.", "The d shell of Ca is wide enough to take in part of the neighbours' states, so its weight at the Fermi level can be too high.", "These states are calculated without spin–orbit coupling, which would split Au 5d and Sn 5p."], "structure": {"origin_choice": 2, "cell": {"a": 4.587, "c": 11.525}, "sites": [["Ca", "2c", 0.25, 0.25, 0.2322], ["Au", "2a", 0.75, 0.25, 0], ["Au", "2c", 0.25, 0.25, 0.6404], ["Sn", "2b", 0.75, 0.25, 0.5], ["Sn", "2c", 0.25, 0.25, 0.8687]], "relaxed_in": "r²SCAN", "starting_structure": "a calculated one from the Open Quantum Materials Database"}, "values": {"filled_shells": {"Au 5d": {"electrons_per_atom": 9.7, "centre_eV": -5.07, "lower_mark_eV": -6.1, "upper_mark_eV": -3.6}, "Sn 5s": {"electrons_per_atom": 1.6, "centre_eV": -7.51, "lower_mark_eV": -10.0, "upper_mark_eV": -2.0}, "Sn 5p": {"electrons_per_atom": 3.2, "centre_eV": -3.19, "lower_mark_eV": -6.7, "upper_mark_eV": -0.5}}, "states_at_the_fermi_level_per_eV_per_atom": 0.33, "mean_states_per_eV_per_atom_in_ranges_from_the_fermi_level": {"−1.5 to 0 eV": 0.43, "−0.3 to 0 eV": 0.39, "0 to 0.3 eV": 0.33, "0 to 1.5 eV": 0.27}, "shares_at_the_fermi_level_percent": {"Sn 5p": 53, "Ca 3d": 15, "Au 5d": 11, "Sn 5s": 7, "the rest": 13}, "states_at_the_fermi_level_per_eV_per_atom_of_its_element": {"Ca 3d": 0.25, "Au 5d": 0.091, "Sn 5s": 0.06, "Sn 5p": 0.44}}, "ground_state": {"method": "r²SCAN", "program": "our DFT code", "energy_above_hull_meV_per_atom": 38, "magnetic_order": "none"}, "notes_on_the_results": {"notes": ["Within 1.5 eV of the Fermi level the density of states, per eV and atom and averaged over about 0.1 eV, is highest (0.48) at −1.15 eV. Within 1.5 eV of the Fermi level it is lowest (0.12) at +1.25 eV."]}, "run_times": {"this_property": ["Our DFT code, r²SCAN single point with density of states, 2 runs (10 atoms, 192 k-points, 1,176-point k-mesh for the density of states): 13 to 33 s each on 16 vCPUs.", "Of these, the runs added for the analysis of the shells (methods run: r²SCAN) used 3.5 vCPU-minutes.", "Of these, the runs added for the analysis of the Fermi level (methods run: r²SCAN) used 8.8 vCPU-minutes.", "A calculation may also rest on runs that weren't added for it."]}}